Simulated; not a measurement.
{"formula": "LaScSb", "space_group": "I4/mmm", "property": "Raman spectrum", "method": {"name": "harmonic modes at Γ, from force constants by displacements in r²SCAN+rVV10", "program": "The DFT code, with our own scripts for the modes and their symmetries", "known_error": "In our tests on 8 metals, half of 23 measured Raman lines were met within 2.1%, but three were 13 to 15% off."}, "notes": ["The lines' areas aren't calculated.", "Scattering by magnons is left out.", "The k-points can move a metal's low modes far: in our tests a denser mesh raised one by half in one metal, and made a large imaginary one real in another.", "The values leave out spin–orbit coupling.", "The remaining notes are on the crystal's structure and ground state.", "r²SCAN+rVV10 can give a metal moments that are too large, or that the real one lacks, and can choose the wrong order."], "caution": "Some of these results are doubtful; see the notes after them.", "structure": {"cell": {"a": 4.483, "c": 17.101}, "sites": [["La", "4e", 0, 0, 0.1767], ["Sc", "4c", 0, 0.5, 0], ["Sb", "4e", 0, 0, 0.3778]], "relaxed_in": "r²SCAN+rVV10", "starting_structure": "a calculated one from the Materials Project"}, "values": {"lines_allowed_by_symmetry": 4, "strongest_line_cm-1": null, "strongest_line_percent_of_area": null, "strongest_line_efficiency_1e-9_per_cm_per_sr": null, "total_efficiency_1e-9_per_cm_per_sr": null, "lines": [{"frequency_cm-1": 67, "symmetry": "Eg", "kinetic_energy_and_motion": "La 59%, Sb 41%"}, {"frequency_cm-1": 100, "symmetry": "A1g", "kinetic_energy_and_motion": "La 94%"}, {"frequency_cm-1": 122, "symmetry": "A1g", "kinetic_energy_and_motion": "Sb 94%"}, {"frequency_cm-1": 140, "symmetry": "Eg", "kinetic_energy_and_motion": "Sb 59%, La 41%"}], "optical_modes_by_where_symmetry_allows_them": {"Raman": "2A1g + 2Eg", "infrared": "2A2u + 3Eu", "neither Raman nor infrared": "B2u"}}, "ground_state": {"method": "r²SCAN+rVV10", "program": "dft", "energy_above_hull_meV_per_atom": 0, "magnetic_order": "ferromagnetic"}, "notes_on_the_results": {"notes": ["In r²SCAN+rVV10 the crystal has no gap, so any laser would be in resonance.", "A separate calculation of its harmonic spectrum, by frozen waves, found no imaginary mode at its own wavevectors.", "The remaining notes are on the crystal's structure and ground state.", "Learned potentials relaxed some other structures of this formula and put them higher, and DFT didn't calculate them, so one may still be lower.", "Spin–orbit coupling takes the ground state's density of states at the Fermi level from 0.70 to 1.00 per eV per atom. So large a change may come from a sharp peak, and is then unreliable."]}, "run_times": {"this_property": ["r²SCAN+rVV10 finite-difference Γ-point phonons with their ground state (6 atoms, 512 k-points, spin-polarised): 6.5 min on 16 vCPUs (AMD EPYC)."]}}